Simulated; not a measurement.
{"formula": "Mn3IrGe", "space_group": "P2_13", "property": "magnetic ground state among collinear orders", "method": {"name": "r²SCAN", "program": "dft", "known_error": "On metals of V to Ni other than oxides and halides in our tests, it told rightly whether a magnet has a net moment or is an antiferromagnet in 82 of 96, made strong magnets' net moments 14% too large on average, and gave moments to 13 of 22 that have no magnetic order. Its competing phases and elements may have used one too. Put on one zero, their energies agreed within 0.13 meV per atom in nine of ten, but about one magnetic run in fifty ended in another state."}, "notes": ["The moments are spins alone, and a site's is that within a sphere whose radius is about 0.4 of its atom's shortest bond.", "The values with spin–orbit coupling rest on a further run, with no atom moved and the spins started along c. All the others leave it out.", "Moments that are too large can reverse the polarisation's sign, as they do in iron.", "In our tests r²SCAN made most magnetic metals' net moments too large, a few by over half. A weak moment can be several times too large, and even a large one may not be real.", "r²SCAN's large moments on Mn made several metals' volumes over 5% too large in our tests."], "caution": "Some of these results are doubtful; see the notes after them.", "values": {"magnetic_order": "ferrimagnetic", "kind_of_order_is_decided_in_this_method": false, "net_moment_μB_per_formula_unit": 3.49, "magnetisation_T": 0.56, "site_moments_μB": {"Mn": [3.72, 3.69, -3.9], "Ir": 0.05, "Ge": -0.05}, "spin_polarisation_at_fermi_level_percent": -15, "with_spin_orbit": {"sizes_of_spin_moments_μB": {"Mn": {"from": 3.69, "to": 3.89}}, "net_spin_moment_μB_per_formula_unit": 3.49}, "without_it_on_the_same_k_points": {"sizes_of_spin_moments_μB": {"Mn": {"from": 3.69, "to": 3.9}}, "net_spin_moment_μB_per_formula_unit": 3.48}, "list_of_orders": [{"order": "spins opposed in half of the Mn–Mn pairs at 2.77 Å, half at 3.45 Å and none at 4.11 Å", "energy_meV_per_magnetic_atom": -22}, {"order": "spins opposed in half of the Mn–Mn pairs at 2.77 Å, 2/3 at 3.45 Å and 1/3 at 4.11 Å", "energy_meV_per_magnetic_atom": -18.7}, {"order": "the ground state's order (spins opposed in 2/3 of the Mn–Mn pairs at 2.77 Å, none at 3.45 Å and 2/3 at 4.11 Å)", "energy_meV_per_magnetic_atom": -18.4}, {"order": "spins opposed in half of the Mn–Mn pairs at 2.77 Å, 2/3 at 3.45 Å and 1/6 at 4.11 Å", "energy_meV_per_magnetic_atom": -18.3}, {"order": "parallel spins", "energy_meV_per_magnetic_atom": 0}]}, "structure": {"cell": {"a": 6.638}, "sites": [["Mn", "12b", 0.0472, 0.1314, 0.7937], ["Ir", "4a", 0.5642, 0.5642, 0.5642], ["Ge", "4a", 0.1891, 0.1891, 0.1891]], "relaxed_in": "r²SCAN", "starting_structure": "a calculated one from the Materials Project"}, "measured": ["The measured magnetic order is antiferromagnetic, by neutron diffraction, on a powder, with moments at nearly 120° to each other (quoted by Hall et al., Physical Review Materials, 2023).", "The measured ordered moment of its Mn atoms is 3.39 μB, by neutron diffraction, on a powder (quoted by Hall et al., Physical Review Materials, 2023).", "A real order can be non-collinear, or repeat over a longer distance than any of the few arrangements that are calculated.", "An ordered moment that is measured by neutrons includes the orbital part, and in an antiferromagnet is lowered by zero-point fluctuations of the spins, while a calculated one is the spin within a sphere."], "ground_state": {"method": "r²SCAN", "program": "dft", "energy_above_hull_meV_per_atom": 0}, "notes_on_the_results": {"notes": ["By their coarse meshes of k-points, the list's energies can be several meV off.", "The polarisation is averaged over about 0.1 eV, and is negative since it favours the minority spin.", "The magnetic order is undecided, since the lowest states are too close to rank with confidence. One of them has opposed spins and no net moment, and the values are for another. Spins are opposed in 2/3 of the Mn–Mn pairs at 2.73 Å and in 2/3 at 2.77 Å.", "This is the lowest state found from 45 collinear starts. The list's distances and energies, per Mn, are from rougher runs with fewer k-points, on the structure relaxed from parallel spins. With the two compared states relaxed and with the full k-points, this state lies 40 meV per Mn below parallel spins. The order that is lowest in the list ends 8.5 meV per Mn above this one. The list leaves out further states, from −15.9 up.", "By our own fit to the orders' energies, the couplings compete. So a non-collinear order, which this search leaves out, may be lower.", "In its magnetic order, a distortion strains the crystal by up to 1.6% and shifts atoms by up to 0.07 Å, which is averaged out in the structure that is given."]}}